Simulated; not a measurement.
{"formula": "AgPt2S4", "space_group": "Fd-3m", "property": "optical response and colour of a metal", "method": {"name": "r²SCAN", "program": "dft", "known_error": "In our tests on 21 metals, its reflectance near 633 nm missed the measured one by 4 percentage points in the median, but by 19 to 28 in copper, TiN and AuAl₂, and in an earlier test by 38 in VN."}, "notes": ["The spectrum is that of independent particles, without local fields or spin–orbit coupling. The free electrons' damping isn't calculated, but taken as 0.1 eV. The transitions between bands are smeared by 0.1 eV, and their lifetimes, which would smooth peaks and dips, are left out.", "A reflectance is a flat surface's at normal incidence, and the colour is that of its mirror reflection in daylight. They and ε are means over polarisations. The film is free-standing and has that mean ε, and the sunlight is AM1.5G. The sphere is far smaller than the wavelength, and a value for a range is a mean over photon energy.", "The lowest plasmon is taken as the first energy at which ε₁ rises through zero with an ε₂ under 2, or under 5 if that zero is sharp. The strongest peak of energy loss can lie far higher."], "caution": "The crystal's structure or ground state is in some doubt; see the notes after the results.", "values": {"unscreened_plasma_energy_of_free_electrons_eV": 3.13, "lowest_plasmon_eV": 1.2, "interband_onset_eV": null, "width_of_clear_window_above_plasmon_eV": 0.0, "reflectance_percent": {"450 nm": 45, "550 nm": 41, "633 nm": 39, "650 nm": 39}, "permittivity_at_633_nm": {"ε1": 14, "ε2": 9.9}, "interband_ε2": {"0.5 eV": 20, "0.75 eV": 12, "1 eV": 3.9, "1.25 eV": 0.85, "1.5 eV": 0.24, "2 eV": 10, "3 eV": 11, "5 eV": 5.0}, "colour_CIELAB": {"L*": 70, "a*": 1, "b*": -3, "C*": 3}, "sunlight_absorbed_by_an_opaque_piece_percent": 60, "daylight_through_a_10_nm_film_percent": 33, "absorption_of_a_small_sphere_in_water_um2_per_um3": {"400 to 700 nm": 12, "700 to 1350 nm": 9.0}, "mean_interband_ε2_from_800_to_2500_nm": 6.4}, "structure": {"origin_choice": 2, "cell": {"a": 10.268}, "sites": [["Ag", "8a", 0.125, 0.125, 0.125], ["Pt", "16d", 0.5, 0.5, 0.5], ["S", "32e", 0.2655, 0.2655, 0.2655]], "relaxed_in": "r²SCAN", "starting_structure": "a calculated one from the Alexandria database"}, "ground_state": {"method": "r²SCAN", "program": "dft", "energy_above_hull_meV_per_atom": 57, "magnetic_order": "none"}, "notes_on_the_results": {"notes": ["With the transitions between bands, the lowest plasmon lies at 1.20 eV, where the mean ε₁ rises through zero and ε₂, with the free electrons' part, is 1.9.", "Up to 8 eV, the mean ε₂ of the transitions between bands has local peaks of 16 at 2.8 eV and 7.9 at 6.3 eV. It is already over 1 at 0.3 eV, the lowest energy that is looked at, so no onset is given. But it falls under 1 higher up. Counting only energies below 5 eV, it stays there longest from 1.24 eV, and that stretch ends at 1.61 eV. It is over 1 at the plasmon, so no clear window, in which it would stay under 1, opens there.", "Between 0.5 and 5 eV, a small sphere of it in water absorbs with its most prominent peak at 1.11 eV, where its cross-section for each volume is 33 μm² per μm³ and ε is −2.4 + 3.2i. By 5 eV that cross-section has risen further, to 53. The sphere's plasmon needs ε₁ near −3.5 and a small ε₂.", "The remaining notes are on the crystal's structure and ground state.", "The crystal lies 57 meV per atom above another structure of this formula, one built by analogy with a form of CuPt₂S₄, in space group P2/m."]}, "run_times": {"this_property": ["r²SCAN single point with independent-particle optics (14 atoms, 6×6×6 k-mesh, 181 bands, k·p interpolation between the k-points): 82 s on 4 vCPUs (Intel Xeon)."]}}